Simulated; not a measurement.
{"formula": "MgO", "space_group": "P6_3/mmc", "property": "electronic permittivity and Born charges", "method": {"name": "HSE06 perturbation theory, with the ions held, on the structure from r²SCAN", "program": "dft", "known_error": "In our tests of HSE06 on 19 crystals without moments, the electronic permittivity was typically 2% from the measured one, and at worst 35% too low."}, "notes": ["The indices and the reflectance, at normal incidence, hold well below the gap and above the vibrations, and the polarisability is by Clausius and Mossotti's relation. A single permittivity is a mean over directions, and the single index and the reflectance follow from the mean electronic permittivity. The principal indices are listed lowest first, and the birefringence is their spread.", "Tensors have x along a and y in the plane of a and b, and a Born tensor is that of the atom at its site's listed position, with a row for each direction of the field.", "The structure's stability wasn't tested in HSE06.", "The remaining notes are on the crystal's structure and ground state.", "The gap in r²SCAN is typically 20 to 30% too narrow, by our tests."], "structure": {"cell": {"a": 3.484, "c": 4.186}, "sites": [["Mg", "2c", "1/3", "2/3", 0.25], ["O", "2d", "1/3", "2/3", 0.75]], "relaxed_in": "r²SCAN", "starting_structure": "a calculated one from the Open Quantum Materials Database"}, "values": {"electronic_permittivity": 2.75, "refractive_index": 1.66, "principal_refractive_indices": [1.656, 1.656, 1.665], "birefringence": 0.008, "reflectance_below_the_gap": 0.061, "electronic_polarisability_Å3_per_formula_unit": 1.94, "electronic_permittivity_tensor": [[2.74, 0, 0], [0, 2.74, 0], [0, 0, 2.77]], "born_charges_e": [{"site": "Mg", "mean": 1.87, "tensor": [[1.79, 0, 0], [0, 1.79, 0], [0, 0, 2.03]]}, {"site": "O", "mean": -1.87, "tensor": [[-1.79, 0, 0], [0, -1.79, 0], [0, 0, -2.03]]}]}, "measured": ["Measured on MgO (Fm-3m): electronic permittivity 2.95 (table mostly at 300 K).", "Measured on MgO (Fm-3m): electronic permittivity 2.95 (square of refractive index).", "Measured on MgO (Fm-3m): electronic permittivity 2.945.", "Measured on MgO (Fm-3m): refractive index 1.74 (at 589 nm).", "Measured on MgO (fcc, Fm-3m): refractive index 1.736 (at 589 nm).", "Measured on MgO (periclase, Fm-3m): refractive index 1.735 (at 589 nm)."], "ground_state": {"method": "r²SCAN", "program": "dft", "energy_above_hull_meV_per_atom": 62, "magnetic_order": "none"}, "notes_on_the_results": {"notes": ["The remaining notes are on the crystal's structure and ground state.", "The crystal lies 62 meV per atom above another structure of this formula, a measured one (COD 9006768) in space group Fm-3m."]}, "run_times": {"this_property": ["HSE06 single point (4 atoms, 100 k-points): 3 s on 16 vCPUs (AMD EPYC).", "HSE06 DFPT permittivity and Born charges with their ground state (4 atoms, 100 k-points, further k-points of its own for the field's response): 10 s on 16 vCPUs (AMD EPYC).", "Together these used 3.5 vCPU-minutes."]}}